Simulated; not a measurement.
{"formula": "BiSb3Te6", "space_group": "Cm", "property": "point defect", "of": {"defect": "Mn on Sb's site", "site": ["Sb", "2a", 0.1931, 0, 0.3981]}, "method": {"name": "DD-RSH-CAM supercell at one k-point, with the atoms held where r²SCAN+rVV10 left them after a search in PBEsol, and corrected for its size", "program": "VASP 6.6.1, with our DFT code for the band gap and the permittivities, and pydefect 0.10.1 for the correction", "known_error": "Only four levels of V to Ni in semiconductors were checked, which were 0.5 eV from measured ones on average and up to 1.2."}, "notes": ["Those differ slightly, which adds to the error of any difference between the runs, and can by itself fail a check.", "Where Mn has a partly filled d or f shell, its levels are less sure, since its structures and spins are r²SCAN's, and a hybrid too can misplace such a shell.", "Only the nearest neighbours are listed, so longer bonds may be left out.", "The remaining notes are on the crystal's structure and ground state.", "The ground state's two gaps alone don't show whether spin–orbit coupling has inverted the bands.", "Without spin–orbit coupling, the gap in r²SCAN+rVV10 of a compound of Pb, Bi or Po can be far wider than the real one, as it is in PbTe and Bi₂Te₃.", "With spin–orbit coupling a gap in r²SCAN+rVV10 is usually too narrow, unless the bands are inverted, so it needn't be nearer the real one than the gap without."], "caution": "Some of these results are doubtful; see the notes after them.", "structure": {"cell": {"a": 20.88, "b": 4.313, "c": 7.473, "beta": 96.87}, "sites": [["Bi", "2a", 0, 0, 0], ["Sb", "2a", 0.1931, 0, 0.3981], ["Sb", "2a", 0.4961, 0, 0.5022], ["Sb", "2a", 0.6881, 0, 0.8981], ["Te", "2a", 0.095, 0, 0.6962], ["Te", "2a", 0.2715, 0, 0.0896], ["Te", "2a", 0.4147, 0, 0.7988], ["Te", "2a", 0.5965, 0, 0.2028], ["Te", "2a", 0.7718, 0, 0.5937], ["Te", "2a", 0.9153, 0, 0.3132]], "relaxed_in": "r²SCAN+rVV10", "starting_structure": "a calculated one from the Alexandria database"}, "values": {"host_band_gap_eV": 0.37, "stable_charges": [0, -1], "further_charges_may_be_stable": true, "transition_levels": [{"charges": "0/-1", "above_valence_band_eV": null, "below_conduction_band_eV": null}]}, "ground_state": {"method": "r²SCAN+rVV10", "program": "our DFT code", "energy_above_hull_meV_per_atom": 0, "magnetic_order": "none"}, "notes_on_the_results": {"notes": ["Charges from +4 to −4 were calculated, in a supercell of 50 atoms whose images lie 11.4 Å apart. There, at one mean-value k-point, away from Γ, VASP relaxed 51 defect structures with PBEsol, and then, with r²SCAN+rVV10, the best at each charge that the defect held. A relaxation stops, often at its first step in the second functional, once it is predicted to gain under 4 meV more in the first or 8 meV in the second, and that gain is counted. One that runs out of steps may have up to 50 meV left. The size correction (after Kumagai and Oba) uses a static permittivity of 24 to 196 by axis, from our DFT code's perturbation theory with r²SCAN. That functional gives this crystal a direct gap of only 0.38 eV, so the permittivity is a rough one, from a coarse k-mesh that avoids the points of high symmetry. Of three sites it is on the one that is lowest at a charge of +4, by 0.07 and 0.20 eV in PBEsol. Its other charges were started only there, and on another site its levels may differ.", "VASP then ran DD-RSH-CAM on two of the defect's structures and on the perfect cell, with the atoms held. Those are the states that were stable in r²SCAN or might become so, and the hybrid hasn't tested any other charge. The valence-band top is the perfect cell's highest level, moved by r²SCAN's step from its k-point to the true top, and the gap of 0.4 eV is DD-RSH-CAM's by our DFT code. These values leave out spin–orbit coupling, which narrows the ground state's gap by 0.29 eV. DD-RSH-CAM's share of exact exchange falls from 100% at short range to 3% at long range, which is the inverse of the crystal's electronic permittivity, and is half way between at 0.4 Å.", "As the Fermi level rises through the gap, the defect's charge goes from 0 to −1. (0/−1) isn't settled: at a charge of 0, a further hole may well be held like the one before it, but this method can't show by how much. It isn't known whether the defect can turn positive.", "Counting from the valence-band top, the study from r²SCAN+rVV10's energies, in HSE06's gap of 0.5 eV, has (0/−1) not settled.", "At a charge of −1, with five unpaired electrons and 96% of the atoms' spin on one Mn, it has 6 Te at 2.89 to 3.06 Å, where Sb had 6 Te at 2.98 to 3.20 Å.", "In DD-RSH-CAM some of the charge is in a band at a charge of 0, so that state is left out.", "These further numbers aren't settled. A state at a charge of 0 isn't counted, since some of the charge is in a band. If it is counted, then by DD-RSH-CAM's own states, at 0 and −1, (0/−1) lies 0.30 eV inside the valence band. The energy of so spread a hole depends on the cell. At its one k-point, the perfect crystal's highest filled level lies 0.39 eV below the valence-band top, and the hole gains up to 0.05 eV by exchange with itself."]}, "run_times": {"this_property": ["Our DFT code, r²SCAN DFPT permittivity and Born charges with their ground state (10 atoms, 135 k-points, 675-point k-mesh for the density and further k-points of its own for the field's response): 6.2 min on 16 vCPUs (AMD EPYC).", "Our DFT code, RPA@r²SCAN dielectric matrix at one q-point with its ground state (10 atoms, 4 k-points, 1,394 empty bands, 150 eV screening cutoff): 57 s on 16 vCPUs (AMD EPYC).", "Our DFT code, DD-RSH-CAM single point (10 atoms, 64 k-points): 4.8 min on 16 vCPUs (AMD EPYC).", "Our DFT code, DD-RSH-CAM's screened stand-in single point with band energies (10 atoms, 64 k-points, bands at 7 k-points): 9.8 min on 16 vCPUs (AMD EPYC).", "Our DFT code, r²SCAN single point, 2 runs (10 atoms): 8 s (36 k-points) and 26 s (135 k-points) on 4 vCPUs (AMD EPYC).", "Our DFT code, r²SCAN single point with band energies (10 atoms, 80 k-points, bands at 130 k-points): 25 s on 16 vCPUs (AMD EPYC).", "Our DFT code, r²SCAN single point with band energies, 3 runs (10 atoms): from 19 s (64 k-points, bands at 4 k-points) to 23 s (80 k-points, bands at 5 k-points) on 4 vCPUs (AMD EPYC), summing to 63 s.", "Our DFT code, HSE06 single point with band energies (10 atoms, 64 k-points, bands at 6 k-points): 6.8 min on 16 vCPUs (AMD EPYC).", "Our DFT code, r²SCAN DFPT permittivity and Born charges with their ground state (10 atoms, 25 k-points): 2.1 min on 16 vCPUs (AMD EPYC).", "Our DFT code, r²SCAN DFPT Γ-point phonons with their ground state (10 atoms, 25 k-points): 9.8 min on 16 vCPUs (AMD EPYC).", "pydefect, finite-size charge corrections, 53 runs: 2 to 4 s each on 4 vCPUs, summing to 2.4 min.", "Its runs, timed or not, include those on the perfect crystal, and the semilocal search for the defect's structures."]}}